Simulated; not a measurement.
{"formula": "K2PdSe10", "space_group": "Pbam", "property": "a calculation that gave no result", "of": "the gap in a hybrid that is tuned to an exact condition in this crystal", "method": {"name": "an optimally tuned hybrid, starting from the crystal as relaxed in r²SCAN+rVV10", "program": "Our DFT code; Quantum ESPRESSO 7.5 and the patched development version 8.0dev_s227 for the tuning; Wannier90 4.0.3", "in_general": "It is a PBE-based variant of Wing et al.'s hybrid (arXiv:2012.03278). Exact exchange has a share 1/ε∞ at long range. At short range it is tuned until removing an electron from a valence Wannier function costs its level's depth. Elements beyond Ni bring spin–orbit coupling. On 16 simple solids' measured cells, ours missed measured gaps by 0.13 eV on average, 0.4 at worst, allowing for omitted zero-point motion. Quantum ESPRESSO gives the energies, Wannier90 the function, pydefect the images' term and our DFT code the bands. Our own scripts find the share and the function's level and spread, and take spin–orbit coupling and off-mesh edges from a simpler hybrid."}, "notes": ["Its times may leave out other runs that it had begun."], "structure": {"cell": {"a": 8.32, "b": 16.477, "c": 10.994}, "sites": [["K", "4g", 0.2234, 0.1222, 0], ["K", "4h", 0.2428, 0.387, 0.5], ["Pd", "4e", 0, 0, 0.2513], ["Se", "4g", 0.1443, 0.409, 0], ["Se", "4h", 0.1758, 0.1779, 0.5], ["Se", "8i", 0.0337, 0.8535, 0.2315], ["Se", "8i", 0.1539, 0.6516, 0.3318], ["Se", "8i", 0.2011, 0.3238, 0.1673], ["Se", "8i", 0.2085, 0.5167, 0.2701]], "relaxed_in": "r²SCAN+rVV10", "starting_structure": "a measured one from the Crystallography Open Database"}, "notes_on_the_results": {"notes": ["The electrons did not reach self-consistency in the tuning's supercell."]}, "run_times": {"this_calculation": ["Quantum ESPRESSO and Wannier90, range-separated hybrid ΔSCF removal energy of a Wannier function, from a neutral and a charged supercell (104 atoms, 1 k-point, reduced cutoffs): 4.4 h on 16 vCPUs (Intel Xeon).", "pydefect, image-charge correction: 2 s on 4 vCPUs (Intel Xeon).", "Quantum ESPRESSO and Wannier90, range-separated hybrid ΔSCF removal energy of a Wannier function, from a neutral and a charged supercell, with its SCF unconverged, 2 runs (reduced cutoffs): 10 to 12 h each on 16 vCPUs (Intel Xeon)."]}}